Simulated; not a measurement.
{"formula": "Cu2PO4", "space_group": "P-1", "property": "dielectric response", "method": {"name": "PBEsol+U (U = 7 eV on Cu) perturbation theory, at 0 K, in its magnetic order", "program": "dft", "known_error": "In our tests of PBEsol on magnetic insulators, nearly all with a U, the electronic permittivity was typically 17% above the measured one (17 crystals, whose mean errors ran from 5 to 40%), and the static one typically 15% off, mostly too high, and at worst by about 43% (19, many measured at room temperature)."}, "notes": ["HSE06, or a U, can also open a gap in a crystal that is really a metal, and an insulator's response then doesn't apply to it.", "The indices and the reflectance, at normal incidence, hold well below the gap and above the vibrations, and the polarisability is by Clausius and Mossotti's relation. A single permittivity is a mean over directions, and the single index and the reflectance follow from the mean electronic permittivity. The principal indices are listed lowest first, and the birefringence is their spread.", "Tensors have x along a and y in the plane of a and b, and a Born tensor is that of the atom at its site's listed position, with a row for each direction of the field. An element's sites are numbered in the structure's order.", "The listed frequencies are harmonic, at Γ and transverse, with each degenerate set given once. Stability away from Γ wasn't calculated.", "The remaining notes are on the crystal's structure and ground state.", "r²SCAN binds monovalent Cu in oxides too weakly against divalent Cu and the metal, by about 0.1 eV for each Cu atom in our test against measurement. So it makes Cu₂O unstable against CuO and Cu, though the real one is stable.", "Without a U, r²SCAN can turn an insulating oxide or halide with moments into a metal.", "r²SCAN can give a metal moments that are too large, or that the real one lacks, and can choose the wrong order."], "caution": "Some of these results are doubtful; see the notes after them.", "values": {"static_permittivity": 12.1, "electronic_permittivity": 4.24, "ionic_permittivity": 7.88, "refractive_index": 2.06, "principal_refractive_indices": [1.946, 2.096, 2.127], "birefringence": 0.181, "reflectance_below_the_gap": 0.12, "electronic_polarisability_Å3_per_formula_unit": 10.1, "static_permittivity_tensor": [[8.28, 1.89, -2.92], [1.89, 10.9, -2.5], [-2.92, -2.5, 17.2]], "electronic_permittivity_tensor": [[4.22, -0.32, 0.17], [-0.32, 4.18, 0.14], [0.17, 0.14, 4.31]], "born_charges_e": [{"site": "Cu1", "mean": 2.13, "tensor": [[1.78, -0.22, 0.25], [-0.22, 2.16, 0.21], [0.18, 0.19, 2.44]]}, {"site": "Cu2", "mean": 2.39, "tensor": [[2.44, -0.02, 0.16], [-0.05, 2.62, -0.09], [-0.11, 0.16, 2.12]]}, {"site": "Cu3", "mean": 1.11, "tensor": [[1.64, -0.16, -0.07], [-0.04, 0.64, 0.03], [-0.04, 0.03, 1.06]]}, {"site": "Cu4", "mean": 1.14, "tensor": [[1.41, -0.39, 0.02], [-0.43, 0.88, -0.03], [0.01, -0.1, 1.12]]}, {"site": "P1", "mean": 3.51, "tensor": [[3.26, -0.45, -0.12], [0.13, 3.55, 0.12], [0.36, 0.53, 3.71]]}, {"site": "P2", "mean": 3.91, "tensor": [[4.01, -0.2, -0.49], [0.25, 3.97, 0.13], [0.39, -0.4, 3.74]]}, {"site": "O1", "mean": -1.6, "tensor": [[-2.46, 0.4, 0.43], [0.07, -1.22, -0.19], [0.25, -0.2, -1.11]]}, {"site": "O2", "mean": -1.88, "tensor": [[-2.11, -0.53, 0.09], [-0.79, -2.37, -0.23], [0.07, -0.23, -1.16]]}, {"site": "O3", "mean": -1.74, "tensor": [[-1.19, 0.21, -0.19], [0.27, -1.23, -0.13], [-0.35, -0.24, -2.8]]}, {"site": "O4", "mean": -1.85, "tensor": [[-1.28, 0.11, -0.47], [0.13, -2.47, 0.44], [-0.59, 0.61, -1.79]]}, {"site": "O5", "mean": -1.83, "tensor": [[-1.58, 0.53, -0.2], [0.17, -1.92, 0.65], [0.05, 0.43, -2.01]]}, {"site": "O6", "mean": -1.68, "tensor": [[-1.74, -0.14, 0.1], [-0.24, -2.17, -0.35], [-0.13, -0.49, -1.15]]}, {"site": "O7", "mean": -1.74, "tensor": [[-1.36, 0.29, 0.26], [0.25, -1.25, -0.43], [0.08, -0.23, -2.63]]}, {"site": "O8", "mean": -1.85, "tensor": [[-2.84, 0.57, 0.22], [0.47, -1.18, -0.14], [-0.16, -0.07, -1.55]]}], "infrared_active_frequencies_cm-1": [36, 61, 70, 82, 88, 96, 102, 120, 151, 169, 176, 198, 215, 224, 257, 274, 278, 313, 319, 372, 386, 414, 425, 489, 497, 513, 546, 553, 583, 593, 621, 879, 915, 934, 944, 956, 1046, 1083, 1138], "permittivity_that_each_adds": [3.01, 0.15, 0.47, 0.14, 0.32, 0.07, 0.26, 0.81, 0.3, 0.1, 0.09, 0.0, 0.04, 0.14, 0.14, 0.09, 0.21, 0.08, 0.22, 0.05, 0.06, 0.03, 0.03, 0.02, 0.03, 0.05, 0.03, 0.03, 0.09, 0.05, 0.08, 0.04, 0.19, 0.04, 0.04, 0.18, 0.01, 0.14, 0.03], "other_optical_frequencies_cm-1": [33, 55, 66, 69, 80, 92, 113, 120, 139, 150, 158, 165, 176, 189, 193, 215, 221, 239, 268, 284, 303, 332, 379, 386, 421, 427, 478, 508, 517, 536, 561, 587, 611, 624, 883, 912, 940, 956, 972, 1031, 1082, 1123], "highest_polar_longitudinal_frequency_cm-1": 1170}, "structure": {"cell": {"a": 5.999, "b": 6.2, "c": 9.27, "alpha": 74.13, "beta": 84.31, "gamma": 79.59}, "sites": [["Cu", "2i", 0.026, 0.1162, 0.2286], ["Cu", "2i", 0.192, 0.3272, 0.4709], ["Cu", "2i", 0.4356, 0.1856, 0.8485], ["Cu", "2i", 0.4515, 0.6164, 0.8666], ["P", "2i", 0.1209, 0.6989, 0.1164], ["P", "2i", 0.2901, 0.805, 0.5019], ["O", "2i", 0.1245, 0.2561, 0.8305], ["O", "2i", 0.1337, 0.6453, 0.4783], ["O", "2i", 0.151, 0.7132, 0.9452], ["O", "2i", 0.1947, 0.0495, 0.4091], ["O", "2i", 0.2416, 0.4608, 0.1996], ["O", "2i", 0.245, 0.885, 0.1451], ["O", "2i", 0.2783, 0.8024, 0.6685], ["O", "2i", 0.4731, 0.2619, 0.5614]], "relaxed_in": "r²SCAN", "starting_structure": "a calculated one from the Materials Project"}, "ground_state": {"method": "r²SCAN", "program": "dft", "energy_above_hull_meV_per_atom": 24, "magnetic_order": "ferrimagnetic", "kind_of_order_is_decided_in_this_method": false}, "notes_on_the_results": {"notes": ["In r²SCAN the gap is under 0.3 eV, so the crystal was relaxed again in PBEsol+U, with a U of 7 eV on Cu. These results are for that crystal, and the structure that is given is the one from which it began. The new cell is 0.1% larger, and its gap on the k-mesh is 0.79 eV.", "The least direct gap is only 0.80 eV in PBEsol+U, whose gaps are usually too narrow, so the electronic permittivity and the figures that grow with it may be too large. In our tests r²SCAN's ε∞ was 7% above measurement in GaAs, but 29% in Cu₂O, whose band edge has d states.", "Of the 7.88 that the ions add to the mean permittivity, 3.01 comes from the vibration at 36 cm⁻¹ (kinetic energy 89% Cu) and 0.81 from that at 120 cm⁻¹ (65% Cu and 28% O). The polar vibrations' mean frequency, weighted by what each adds and taken over inverse squares, is 55 cm⁻¹.", "The lowest optical vibration's kinetic energy is 98% Cu, and the highest one's 64% O and 36% P.", "The crystal has no gap in r²SCAN, and a separate run found one of 1.06 eV in HSE06.", "With so narrow a gap the electronic permittivity can be far off.", "The structure's symmetry forbids piezoelectricity.", "The remaining notes are on the crystal's structure and ground state.", "The ground state's Fermi level lies about 0.8 eV below a gap of about 0.9 eV, with 4 holes between them for every 28 atoms."]}, "run_times": {"this_property": ["PBEsol+U single point, 4 runs (28 atoms, spin-polarised): from 8 s (32 k-points) to 27 s (144 k-points) on 16 vCPUs, summing to 76 s.", "PBEsol+U search for the lowest filling of the orbitals (28 atoms, 12 k-points, spin-polarised, light settings): 57 s on 4 vCPUs (Intel Xeon).", "PBEsol+U relaxation (28 atoms, 75 k-points, spin-polarised, 9 steps): 37 s on 16 vCPUs (AMD EPYC).", "PBEsol+U single point with band energies, 2 runs (28 atoms, 120 k-points, spin-polarised): 20 s (bands at 29 k-points) and 52 s (bands at 260 k-points) on 16 vCPUs (AMD EPYC).", "PBEsol+U DFPT Γ-point phonons, permittivity and Born charges with their ground state (28 atoms, 120 k-points, further k-points of its own for the field's response, spin-polarised): 12 min on 16 vCPUs (AMD EPYC).", "Together these used 4.0 vCPU-hours."]}}